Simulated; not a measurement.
{"material": "amorphous SiO₂/largely crystalline HfO₂ with an oxide layer of 75% Ac and 25% Gd", "family": "dipole layers between amorphous silica and largely crystalline hafnia", "design": {"dopant": "Gd", "codopant": "Ac", "share": 75}, "added_cations_1e14_per_cm2": {"Ac": 5.44, "Gd": 1.81}, "method": "Learned potentials made this structure. NEP89 quenched the two films, and PET-MAD relaxed them, and then, with every mass set to 25 u, melted the middle of the stack at 5000 K, held it at 3200 K for 4.5 ps, cooled it to 1400 K in 9 ps and then to 100 K, and relaxed it. r²SCAN in VASP at 420 eV (PAW, Γ point, dipole correction) then relaxed it for up to 12 steps, towards 0.12 eV/Å. Atoms tagged 0 stayed where the potentials put them, and those tagged 2 moved as one body. A threshold shift is the vacuum step of a blank, which is the same stack with a layer of HfO₂, less this stack's. The learned potential is poor for open 4f shells, so it melted Y in place of Gd, and only the DFT relaxation tells the two apart. There Gd is trivalent, with its 4f electrons held in the core, so their levels are left out of the gap. Our DFT code has no PAW file of Eu, Gd or Yb with 4f in the core, so VASP calculated these cells. The undoped ones are our DFT code's.", "check_against_measurements": "This method missed its check: for six elements, differences between mean shifts were 0.32 V off, where 0.25 was allowed and predicting no change gives 0.44. That supports a large change's direction, and not its size. The other quantities are unchecked. No measured shift was compared for Ac. Measured with Gd alone, in other stacks: about −0.35 V from a cap of unknown dose, though +0.11 V without the gate's silicon overlayer (Caraveo-Frescas et al., Applied Physics Letters, 2012).", "limits": "There is no silicon channel, gate metal or fixed charge, and the layer was put at the interface by hand. The potentials have no explicit long-range electrostatics. PET-MAD's energies favour large dipoles more than r²SCAN's do, so it probably exaggerates differences between layers. The slab's free faces can set its gap. The melt's height is fixed by an assumed volume for each oxide, which the added thickness mostly repeats.", "note": "This is one small glass. Its step scatters from glass to glass by 0.6 to 1.2 V, depending on the layer, so only the mean of many is a prediction. A state's shares are of its weight inside VASP's PAW spheres, and another division would give other shares.", "zero_of_the_shifts": "The blank only adds HfO₂ to HfO₂, which should shift nothing, yet its vacuum step lies 0.26 ± 0.05 V from that of the stack with no layer, for an unknown cause. So the zero of these shifts is unsure by about that much, and those from the blank were mostly more negative than the measured ones.", "threshold_shift_of_all_cells_V": {"mean": -0.62, "standard_error": 0.065, "cells": 128, "mean_from_the_stack_with_no_layer": -0.355}, "r2SCAN": {"vacuum_step_hafnia_less_silica_eV": -1.947, "slab_gap_eV": 3.688, "highest_filled_state_shares": {"Si": 0.0, "O": 0.95, "Hf": 0.03, "Ac": 0.02, "Gd": 0.0}, "lowest_empty_state_shares": {"Si": 0.0, "O": 0.15, "Hf": 0.85, "Ac": 0.0, "Gd": 0.0}, "threshold_shift_V": 0.439, "largest_force_left_eV_per_angstrom": 0.542, "dopants": {"Ac": {"effective_coordination_number": 5.1, "oxygen_bond_angstrom": 2.507, "share_of_its_oxygens_on_Si": 0.67, "share_of_its_oxygens_on_Hf": 0.3}, "Gd": {"effective_coordination_number": 5.87, "oxygen_bond_angstrom": 2.304, "share_of_its_oxygens_on_Si": 0.58, "share_of_its_oxygens_on_Hf": 0.33}}, "Si_O_Si_bridges": 40, "oxygens_on_one_Si": 16, "O_O_bonds": 0}, "structure_from_the_learned_potentials": {"cell_angstrom": [10.5, 10.5, 30.0], "elements": "Si O O O O O O Si O Si O O Si O Si Si O O O O O O O Si O Si Si Si O Si O O Si O Si O O O Si Si O O O O O O Si Si O O O O O O Si Si O O O O O Si Si O O O O Si O Si O Si O Hf Hf O Hf Hf Hf O O Hf Hf O O Hf Hf O Hf O O O O O O O Hf O Hf Hf O O O Hf O O O O O O Hf O O Hf O O O Hf O O O Hf O O O Hf O Hf O O O O O O O Hf Hf O Hf Hf O O O O O O O O Ac Ac O O O Gd Ac Ac O O O Gd O Ac O Ac", "tags": "00010101010100010110011010101001110000010110100111100011001011001011111012222121222122121121212221111221221122111111122222211221112121211221211111111111111111111111", "positions_angstrom": [[4.192, 7.309, 6.505], [10.113, 2.678, 7.181], [5.676, 0.878, 5.383], [5.181, 9.651, 13.009], [7.445, 2.252, 6.888], [3.869, 7.387, 12.356], [2.158, 2.069, 6.659], [4.235, 8.906, 11.851], [2.629, 6.923, 6.277], [1.608, 0.266, 12.203], [1.363, 6.406, 8.605], [4.52, 4.741, 12.496], [7.486, 5.762, 8.839], [6.693, 7.176, 8.726], [5.198, 10.013, 6.202], [7.857, 0.41, 9.879], [8.448, 8.192, 6.638], [7.702, 5.416, 10.411], [8.905, 5.189, 12.693], [10.499, 6.681, 6.238], [5.989, 3.708, 5.515], [3.383, 2.785, 10.878], [1.169, 7.68, 10.763], [3.377, 1.341, 7.455], [2.935, 9.866, 11.777], [1.363, 6.176, 6.978], [8.591, 1.876, 12.319], [5.959, 2.256, 6.265], [7.132, 2.549, 12.288], [1.162, 3.162, 7.341], [6.44, 9.789, 7.223], [0.841, 4.189, 13.201], [1.296, 6.17, 10.2], [8.494, 0.443, 11.405], [8.837, 1.728, 7.485], [5.156, 6.067, 6.145], [8.263, 9.516, 9.041], [6.666, 4.734, 7.885], [5.213, 7.354, 9.343], [10.202, 4.356, 12.078], [4.788, 8.552, 5.599], [4.479, 1.75, 13.779], [4.931, 6.002, 10.204], [4.737, 2.256, 7.365], [6.331, 0.853, 9.964], [1.644, 3.34, 8.896], [6.424, 5.077, 6.291], [5.067, 0.331, 14.247], [0.831, 7.335, 13.429], [1.836, 1.16, 13.524], [7.325, 5.18, 15.791], [8.926, 6.031, 8.156], [8.643, 1.626, 9.093], [3.774, 10.405, 6.871], [8.412, 6.418, 16.003], [8.155, 6.343, 11.807], [4.245, 7.67, 8.102], [7.83, 5.786, 5.79], [4.99, 8.602, 10.416], [1.404, 4.589, 6.654], [0.106, 5.196, 10.723], [0.347, 8.042, 12.104], [8.938, 6.659, 6.645], [8.978, 0.225, 6.873], [0.374, 9.671, 12.316], [2.813, 1.052, 8.952], [2.589, 5.533, 10.931], [2.215, 2.164, 9.96], [1.265, 1.301, 10.958], [4.014, 5.949, 11.592], [9.277, 7.605, 11.71], [8.029, 9.513, 7.431], [5.951, 7.068, 19.039], [9.523, 1.286, 24.191], [4.275, 9.119, 23.09], [0.776, 7.68, 24.614], [6.024, 1.284, 24.191], [0.867, 2.962, 18.955], [9.523, 6.535, 24.189], [4.332, 9.329, 20.787], [2.525, 8.002, 22.797], [7.772, 9.122, 23.093], [2.524, 6.532, 24.186], [4.27, 4.064, 20.916], [0.77, 5.239, 24.556], [0.774, 3.868, 23.088], [9.378, 5.327, 20.504], [7.769, 5.242, 24.563], [2.518, 0.167, 20.38], [0.896, 7.987, 16.896], [7.775, 2.434, 24.617], [7.745, 6.602, 20.669], [6.024, 2.754, 22.801], [0.82, 9.399, 20.9], [7.775, 7.683, 24.617], [4.273, 7.68, 24.616], [7.772, 3.872, 23.091], [7.734, 2.237, 17.213], [7.804, 8.016, 19.142], [5.996, 0.091, 20.46], [4.221, 6.585, 20.688], [2.524, 2.752, 22.796], [4.272, 2.431, 24.615], [4.006, 7.797, 19.003], [7.769, 10.493, 24.565], [9.512, 0.033, 22.606], [6.335, 9.6, 18.654], [9.451, 9.466, 18.86], [0.776, 2.43, 24.615], [2.519, 0.028, 22.604], [2.616, 5.346, 20.525], [7.667, 4.105, 20.916], [9.825, 5.546, 15.932], [4.226, 2.732, 19.249], [3.862, 6.777, 17.286], [0.769, 4.358, 20.854], [0.5, 2.622, 17.039], [0.774, 9.118, 23.089], [9.522, 8.007, 22.802], [6.019, 0.032, 22.605], [0.77, 10.49, 24.558], [4.274, 3.87, 23.088], [2.52, 5.278, 22.604], [7.724, 9.359, 20.945], [5.929, 4.218, 18.882], [6.024, 6.532, 24.19], [6.018, 5.281, 22.604], [5.992, 5.579, 20.473], [2.597, 9.395, 18.804], [6.609, 0.299, 14.816], [4.274, 10.489, 24.561], [9.445, 3.878, 18.999], [6.025, 8.005, 22.802], [4.285, 10.433, 15.642], [9.511, 5.282, 22.604], [7.594, 2.909, 19.124], [9.532, 0.076, 20.526], [9.523, 2.756, 22.802], [2.524, 1.283, 24.188], [0.721, 8.294, 18.753], [4.273, 5.238, 24.56], [2.117, 6.93, 19.447], [8.029, 1.386, 20.338], [9.923, 6.928, 19.519], [4.561, 2.49, 17.14], [8.148, 7.105, 17.447], [2.546, 1.596, 18.768], [9.626, 2.919, 11.606], [7.856, 9.175, 13.376], [5.784, 3.06, 10.558], [8.372, 7.605, 14.925], [9.072, 1.472, 13.792], [2.586, 4.131, 18.873], [2.928, 3.258, 13.101], [9.101, 3.215, 15.505], [2.557, 1.642, 16.032], [0.541, 1.424, 20.229], [6.908, 7.138, 12.348], [4.182, 1.329, 20.726], [6.083, 0.68, 17.015], [5.944, 1.611, 19.081], [5.028, 4.875, 16.462], [2.984, 4.033, 15.219], [1.49, 6.343, 15.402]]}, "structure_after_r2SCAN": {"cell_angstrom": [10.5, 10.5, 30.0], "elements": "Si O O O O O O Si O Si O O Si O Si Si O O O O O O O Si O Si Si Si O Si O O Si O Si O O O Si Si O O O O O O Si Si O O O O O O Si Si O O O O O Si Si O O O O Si O Si O Si O Hf Hf O Hf Hf Hf O O Hf Hf O O Hf Hf O Hf O O O O O O O Hf O Hf Hf O O O Hf O O O O O O Hf O O Hf O O O Hf O O O Hf O O O Hf O Hf O O O O O O O Hf Hf O Hf Hf O O O O O O O O Ac Ac O O O Gd Ac Ac O O O Gd O Ac O Ac", "tags": "00010101010100010110011010101001110000010110100111100011001011001011111012222121222122121121212221111221221122111111122222211221112121211221211111111111111111111111", "positions_angstrom": [[4.192, 7.309, 6.505], [10.113, 2.678, 7.181], [5.676, 0.878, 5.383], [5.105, 9.632, 12.825], [7.445, 2.252, 6.888], [3.716, 7.404, 12.212], [2.158, 2.069, 6.659], [4.15, 8.892, 11.702], [2.629, 6.923, 6.277], [1.522, 0.201, 11.971], [1.363, 6.406, 8.605], [4.376, 4.766, 12.536], [7.486, 5.762, 8.839], [6.693, 7.176, 8.726], [5.198, 10.013, 6.202], [7.889, 0.403, 9.908], [8.448, 8.192, 6.638], [7.648, 5.356, 10.387], [8.776, 5.157, 12.619], [10.499, 6.681, 6.238], [5.989, 3.708, 5.515], [3.272, 2.741, 10.9], [1.012, 7.501, 10.848], [3.377, 1.341, 7.455], [2.877, 9.874, 11.56], [1.363, 6.176, 6.978], [8.76, 1.587, 12.495], [5.959, 2.256, 6.265], [7.343, 2.306, 12.851], [1.162, 3.162, 7.341], [6.44, 9.789, 7.223], [0.715, 4.318, 13.136], [1.195, 6.047, 10.177], [8.537, 0.33, 11.431], [8.837, 1.728, 7.485], [5.156, 6.067, 6.145], [8.263, 9.516, 9.041], [6.666, 4.734, 7.885], [5.213, 7.354, 9.343], [10.057, 4.306, 12.031], [4.788, 8.552, 5.599], [4.588, 1.799, 13.273], [4.857, 6.007, 10.186], [4.737, 2.256, 7.365], [6.375, 0.861, 10.1], [1.644, 3.34, 8.896], [6.424, 5.077, 6.291], [4.829, 0.35, 13.959], [0.409, 7.383, 13.559], [1.762, 1.142, 13.264], [6.377, 4.626, 15.481], [8.926, 6.031, 8.156], [8.643, 1.626, 9.093], [3.774, 10.405, 6.871], [7.502, 5.787, 15.86], [8.01, 6.304, 11.742], [4.245, 7.67, 8.102], [7.83, 5.786, 5.79], [4.996, 8.633, 10.339], [1.404, 4.589, 6.654], [-0.006, 5.036, 10.621], [0.149, 7.988, 12.115], [8.938, 6.659, 6.645], [8.978, 0.225, 6.873], [0.342, 9.607, 12.185], [2.813, 1.052, 8.952], [2.496, 5.426, 10.907], [2.166, 2.148, 9.921], [1.111, 1.243, 10.769], [3.913, 5.93, 11.541], [9.078, 7.6, 11.672], [8.029, 9.513, 7.431], [4.795, 6.205, 18.9], [8.396, 0.463, 24.084], [3.149, 8.296, 22.983], [-0.35, 6.857, 24.507], [4.898, 0.461, 24.084], [-0.212, 2.177, 18.838], [8.396, 5.712, 24.083], [3.25, 8.482, 20.734], [1.398, 7.18, 22.69], [6.646, 8.299, 22.986], [1.398, 5.709, 24.08], [3.144, 3.244, 20.849], [-0.356, 4.416, 24.45], [-0.352, 3.046, 22.981], [8.281, 4.511, 20.406], [6.642, 4.419, 24.456], [1.337, -0.567, 20.277], [-0.283, 7.363, 16.882], [6.649, 1.611, 24.51], [6.628, 5.773, 20.517], [4.898, 1.932, 22.695], [-0.328, 8.588, 20.832], [6.649, 6.86, 24.511], [3.147, 6.857, 24.509], [6.646, 3.049, 22.984], [6.643, 1.596, 17.247], [6.655, 7.2, 19.021], [4.867, -0.74, 20.365], [3.109, 5.758, 20.601], [1.398, 1.929, 22.689], [3.146, 1.608, 24.509], [2.87, 7.062, 18.985], [6.643, 9.67, 24.459], [8.386, -0.79, 22.499], [5.2, 8.786, 18.583], [8.285, 8.63, 18.797], [-0.35, 1.608, 24.508], [1.393, -0.795, 22.498], [1.501, 4.543, 20.429], [6.564, 3.311, 20.886], [8.886, 4.893, 15.834], [3.116, 1.927, 19.156], [2.722, 6.276, 17.173], [-0.333, 3.553, 20.784], [-0.492, 1.982, 16.943], [-0.352, 8.296, 22.982], [8.396, 7.184, 22.695], [4.893, -0.792, 22.499], [-0.356, 9.666, 24.452], [3.148, 3.046, 22.982], [1.394, 4.455, 22.497], [6.594, 8.511, 20.867], [4.866, 3.425, 18.883], [4.898, 5.709, 24.083], [4.892, 4.458, 22.497], [4.873, 4.783, 20.406], [1.465, 8.626, 18.79], [6.224, 0.184, 14.851], [3.148, 9.666, 24.454], [8.341, 3.046, 18.98], [4.899, 7.182, 22.695], [3.704, 10.408, 15.065], [8.385, 4.459, 22.498], [6.491, 2.104, 19.158], [8.393, -0.758, 20.435], [8.397, 1.933, 22.695], [1.398, 0.46, 24.082], [-0.406, 7.504, 18.73], [3.147, 4.415, 24.453], [1.016, 6.148, 19.382], [6.914, 0.548, 20.323], [8.834, 6.087, 19.428], [3.52, 1.763, 17.153], [7.016, 6.279, 17.355], [1.429, 0.843, 18.712], [9.619, 2.771, 11.764], [7.605, 8.905, 13.535], [5.72, 2.862, 11.213], [7.6, 7.13, 14.989], [9.288, 1.01, 13.91], [1.496, 3.36, 18.802], [2.707, 3.279, 13.054], [7.965, 2.566, 15.419], [1.591, 1.267, 15.74], [-0.602, 0.568, 20.075], [6.713, 7.028, 12.263], [3.051, 0.477, 20.617], [5.077, 0.061, 16.898], [4.855, 0.825, 19.071], [4.242, 4.466, 16.623], [2.414, 3.586, 15.243], [0.612, 5.845, 15.34]]}, "run_times": ["melt and quench of 2 cells with the learned potential PET-MAD, 64 runs (164 atoms): 2,941 to 5,178 s each on 4 vCPUs (AMD EPYC, Intel Xeon).", "r²SCAN relaxation in VASP, 128 runs (164 atoms): 1,108 to 4,688 s each on 16 vCPUs (AMD EPYC, Intel Xeon).", "HSE06 single point in VASP, 4 runs (164 atoms): 1,620 to 2,258 s each on 16 vCPUs (AMD EPYC, Intel Xeon)."]}